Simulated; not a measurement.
{"formula": "AgV2AsO8", "space_group": "P-3m1", "property": "relaxed structure and formation energy", "method": {"name": "r²SCAN", "program": "dft", "known_error": "On oxides and halides in our tests, it missed measured formation enthalpies by 0.07 eV per atom and volumes by 1% on average. Its competing phases and elements may have used any of our builds. Put on one zero, their energies agreed within 0.13 meV per atom in nine of ten, but about one magnetic run in fifty ended in another state."}, "notes": ["A learned potential took the relaxation's first steps, and DFT finished it. No distortion of lower symmetry was looked for, except any that an order of spins or orbitals brings, so the crystal may be unstable against one.", "The hull is built from a list of measured and predicted phases of these elements, in the same method. Most of those were relaxed by a learned potential and then loosely by DFT, which in a few left the potential's cell as it was.", "In our tests the cohesive energies of 22 transition metals missed by 0.4 eV per atom on average, and a compound carries its elements' errors in proportion.", "A label such as O1 counts that element's sites, in the structure's order.", "The formation energy is relative to fcc Ag, bcc V, black As (not its usual form) and O₂ molecules.", "Our list of phases has no other structure of this formula, so none was compared.", "r²SCAN puts Cu's and Ag's filled d levels too high, so such a compound's gap is typically 0.8 to 1.5 eV too narrow, and can close."], "structure": {"cell": {"a": 5.394, "c": 6.414}, "sites": [["Ag", "1a", 0, 0, 0], ["V", "2d", "1/3", "2/3", 0.2483], ["As", "1b", 0, 0, 0.5], ["O", "2d", "1/3", "2/3", -0.001], ["O", "6i", 0.1549, 0.8451, 0.3313]], "relaxed_in": "r²SCAN", "before_relaxation": {"source": "a calculated one from the Alexandria database", "space_group": "P-3m1", "cell": {"a": 5.5, "c": 6.568}, "sites": [["Ag", "1a", 0, 0, 0], ["V", "2d", "1/3", "2/3", 0.2523], ["As", "1b", 0, 0, 0.5], ["O", "2d", "1/3", "2/3", 0.0036], ["O", "6i", 0.1542, 0.8458, 0.3322]]}}, "values": {"formation_energy_eV_per_atom": -1.782, "energy_above_hull_meV_per_atom": 82, "cohesive_energy_eV_per_atom": 4.93, "band_gap_eV": 2.16, "gap_is_direct": true, "least_direct_gap_eV": 2.16, "density_g_per_cm3": 4.24, "volume_Å3_per_atom": 13.47, "magnetic_order": "none", "dimensions_of_bonding": 3, "is_polar": false, "nearest_neighbours_Å": {"V–O": 1.6, "As–O": 1.81, "Ag–O": 2.57}, "neighbours": {"Ag": "6 O at 2.57 Å", "V": "4 O (1 at 1.60 and 3 at 1.75 Å) [VO₄ tetrahedron]", "As": "6 O at 1.81 Å [AsO₆ octahedron]", "O1": "1 V at 1.60 Å", "O2": "1 V at 1.75 Å, 1 As at 1.81 Å (V–O–As 161°) and 1 Ag at 2.57 Å"}, "shortest_distances_of_other_pairs_Å": {"Ag–V": 3.5}, "lowest_mixture_of_other_formulas": [{"formula": "AgV3O8", "space_group": "P2_1/m", "share_of_atoms": 0.5, "formation_energy_eV_per_atom": -2.23, "structure_is_from": "Alexandria"}, {"formula": "VO(AsO4)", "space_group": "Cc", "share_of_atoms": 0.292, "formation_energy_eV_per_atom": -1.864, "structure_is_by_analogy": true}, {"formula": "AgAsO3", "space_group": "R-3", "share_of_atoms": 0.208, "formation_energy_eV_per_atom": -0.987, "structure_is_from": "the Materials Project"}], "energy_above_that_mixture_meV_per_atom": 82}, "notes_on_the_results": {"notes": ["Through its 6 O, Ag shares faces with 2 As, and corners with 6 V. Through its 4 O, V shares corners with 3 Ag and 3 As. Through its 6 O, As shares faces with 2 Ag, and corners with 6 V.", "No moments survive from a start with parallel spins.", "The band gap is direct, at M. The conduction bands are as low at L, to within 0.01 eV."]}, "run_times": {"relaxation_and_ground_state": ["The learned potential PET-OMat, first guess at the structure, which DFT may not use (12 atoms): 8 s on 4 vCPUs (AMD EPYC).", "r²SCAN single point (12 atoms, 72 k-points, spin-polarised): 8 s on 4 vCPUs (AMD EPYC).", "r²SCAN relaxation (12 atoms, 72 k-points, 8 steps): 13 s on 4 vCPUs (AMD EPYC).", "r²SCAN relaxation (12 atoms, 288 k-points, 2 steps): 7 s on 16 vCPUs (AMD EPYC).", "r²SCAN single point with band energies, 2 runs (12 atoms, 72 k-points): 10 s (bands at 29 k-points) and 13 s (bands at 78 k-points) on 4 vCPUs (AMD EPYC).", "Together these used 5.3 vCPU-minutes."]}}